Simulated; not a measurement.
{"formula": "Sc3RhGa3", "space_group": "C2/m", "property": "electric field gradients and quadrupole couplings", "method": {"name": "r²SCAN", "program": "dft", "known_error": "In our tests on 74 crystals, 83 quadrupole couplings of various elements lay typically 10% from the measured ones, and within 25% four times in five, though small ones can be far off."}, "notes": ["The gradients are for atoms at rest. Vzz is the tensor's principal value of largest size. A coupling is the size of eQVzz/h, for the isotope's tabulated quadrupole moment Q (Stone, IAEA, INDC(NDS)-0833, 2021). A site's number counts its element's sites in the structure's order."], "caution": "Some of these results are doubtful; see the notes after them.", "values": {"sites": {"Sc1": {"Vzz_1e21_V_per_m2": -1.64, "asymmetry": 0.08, "isotope": "45Sc", "quadrupole_coupling_size_MHz": 8.74, "highest_NQR_line_MHz": 1.87}, "Sc2": {"Vzz_1e21_V_per_m2": 0.83, "asymmetry": 0.56, "isotope": "45Sc", "quadrupole_coupling_size_MHz": 4.44, "highest_NQR_line_MHz": 0.921}, "Sc3": {"Vzz_1e21_V_per_m2": -1.3, "asymmetry": 0.07, "isotope": "45Sc", "quadrupole_coupling_size_MHz": 6.89, "highest_NQR_line_MHz": 1.48}, "Rh": {"Vzz_1e21_V_per_m2": -7.07, "asymmetry": 0.08}, "Ga1": {"Vzz_1e21_V_per_m2": -5.96, "asymmetry": 0.45, "Vzz_axis": "along b", "isotope": "69Ga", "quadrupole_coupling_size_MHz": 24.6, "highest_NQR_line_MHz": 12.7}, "Ga2": {"Vzz_1e21_V_per_m2": 2.85, "asymmetry": 0.41, "Vzz_axis": "at 32° to its shortest bond (to Ga)", "isotope": "69Ga", "quadrupole_coupling_size_MHz": 11.8, "highest_NQR_line_MHz": 6.05}, "Ga3": {"Vzz_1e21_V_per_m2": 3.42, "asymmetry": 0.29, "Vzz_axis": "towards a neighbouring Ga", "isotope": "69Ga", "quadrupole_coupling_size_MHz": 14.1, "highest_NQR_line_MHz": 7.16}}}, "structure": {"cell": {"a": 10.264, "b": 4.08, "c": 13.318, "beta": 109.21}, "sites": [["Sc", "4i", 0.027, 0, 0.3809], ["Sc", "4i", 0.1042, 0, 0.9233], ["Sc", "4i", 0.232, 0, 0.2342], ["Rh", "4i", 0.2584, 0, 0.6013], ["Ga", "4i", 0.3694, 0, 0.4581], ["Ga", "4i", 0.3872, 0, 0.9243], ["Ga", "4i", 0.4768, 0, 0.7676]], "relaxed_in": "r²SCAN", "starting_structure": "a calculated one from the Alexandria database"}, "ground_state": {"method": "r²SCAN", "program": "dft", "energy_above_hull_meV_per_atom": 44, "magnetic_order": "none"}, "notes_on_the_results": {"notes": ["By Löwdin's projections, Ga1's p orbital along the axis of Vzz holds 0.91 electrons, and the two across it 0.81 each on average; Ga2's p orbital along the axis of Vzz holds 0.79 electrons, and the two across it 0.98 each on average; Ga3's p orbital along the axis of Vzz holds 0.82 electrons, and the two across it 0.98 each on average. These counts move charge from anions to cations, so they compare only between sites with like neighbours, and to about 0.03 electron. In our tests an imbalance of under 0.2 electron followed the gradient poorly.", "At Sc1, Sc2, Sc3 and Rh, a coarser mesh of k-points may change the gradient by up to a quarter, or by 0.04 × 10²¹ V/m² where it is small."]}, "run_times": {"this_property": ["r²SCAN single point with electric field gradients, 2 runs (14 atoms): 20 s (400 k-points) and 31 s (800 k-points) on 16 vCPUs (AMD EPYC).", "r²SCAN single point (14 atoms, 400 k-points): 25 s on 16 vCPUs (AMD EPYC).", "Together these used 20 vCPU-minutes."]}}